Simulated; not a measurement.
{"formula": "Ba3In2Al3", "space_group": "P6_3/mmc", "property": "surface energy and work function", "of": {"face": "(1 0 -1 1)", "terminations": ["BaAl, with Ba at 0.22 Å beneath it as cut", "Ba, with In at 0.37 Å beneath it as cut"]}, "method": {"name": "r²SCAN on a slab", "program": "dft", "known_error": "In our r²SCAN tests, work functions were 0.2 eV too low on average and up to 0.7 (37 faces of 16 crystals), and five elements' mean surface energies within 21% of measurement; compounds' are untested."}, "notes": ["The surface stress is rough: in our test on one face of a metal, it went from 0.8 to 1.9 N/m with the mesh and the thickness.", "The cut breaks 13.2 Ba–Al (3.58 to 4.10 Å), 11.2 Ba–In (3.56 to 3.92 Å), 7.1 Ba–Ba (3.66 to 4.05 Å), 2.0 Al–Al (2.78 Å) and 2.0 In–Al (2.87 Å) bonds per nm², for the two new faces together.", "The slab's two sides differ, so its energy and stress are their means, and any pair of numbers is in the order of the terminations.", "The slab is bare and stoichiometric. A learned potential (PET-OMat) chose its cut and starting positions, from which r²SCAN relaxed it, with its middle held. A reconstruction may have been missed, and no other thickness was tried."], "values": {"mean_surface_energy_J_per_m2": 0.62, "work_function_eV": [1.97, 2.73], "mean_tensile_surface_stress_averaged_over_directions_N_per_m": 0.1, "outer_atoms_move_out_from_slab_middle_A": [{"Al": -0.89, "Ba": 0.04}, {"Ba": 0.14}]}, "structure": {"cell": {"a": 6.153, "c": 15.094}, "sites": [["Ba", "2a", 0, 0, 0], ["Ba", "4f", "1/3", "2/3", 0.1288], ["In", "4f", "1/3", "2/3", 0.6104], ["Al", "6h", 0.8495, 0.699, 0.25]], "relaxed_in": "r²SCAN", "starting_structure": "a guess, made by putting other elements into another crystal's structure, and relaxing or resizing it with learned potentials", "slab": {"atoms": 48, "thickness_A": 15.1, "surface_cell": {"a": 6.15, "b": 16.3, "gamma": 79.1}}}, "ground_state": {"method": "r²SCAN", "program": "dft", "energy_above_hull_meV_per_atom": 5, "magnetic_order": "none"}, "notes_on_the_results": {"notes": ["Another cut of this face gives 0.68 J/m², as the mean of its two sides."]}, "run_times": {"this_property": ["The learned potential PET-OMat, first guess at the structure, which DFT may not use (16 atoms): 9 s on 4 vCPUs (Intel Xeon).", "The learned potential PET-OMat, screening and relaxations of candidate slabs, 3 runs (at most 112 atoms): from 67 s (1 face) to 4.9 min (14 faces) on 16 vCPUs (Intel Xeon), summing to 7.9 min.", "r²SCAN relaxation in a fixed cell, 6 runs (cell with vacuum): from 39 s (32 atoms, 18 k-points, 7 steps) to 4.8 min (96 atoms, 9 k-points, 7 steps) on 16 vCPUs, summing to 16 min.", "r²SCAN single point, 10 runs: from 26 s (32 atoms, 270 k-points) to 5.5 min (96 atoms, 20 k-points, cell with vacuum) on 16 vCPUs, summing to 15 min.", "Together these used 10 vCPU-hours.", "These runs were for 6 cuts of its faces together."]}}